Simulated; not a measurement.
{"formula": "Zr2FePt9", "space_group": "P4/mmm", "property": "magnetic ground state among collinear orders", "method": {"name": "r²SCAN", "program": "dft", "known_error": "On metals of V to Ni other than oxides and halides in our tests, it told rightly whether a magnet has a net moment or is an antiferromagnet in 82 of 96, made strong magnets' net moments 14% too large on average, and gave moments to 13 of 22 that have no magnetic order. Its competing phases and elements may have used any of our builds. Put on one zero, their energies agreed within 0.13 meV per atom in nine of ten, but about one magnetic run in fifty ended in another state."}, "notes": ["The moments are spins alone, and a site's is that within a sphere whose radius is about 0.4 of its atom's shortest bond.", "A label such as Pt4 counts that element's sites, in the structure's order.", "The values with spin–orbit coupling rest on a further run, with no atom moved and the spins started along c. All the others leave it out.", "r²SCAN puts the magnetic metals Cr, Fe and Co too low in energy beside many of their compounds, so one that has been made can seem unstable, most of all where that element is among its competing phases.", "Plain r²SCAN's moments in the antiferromagnetic metals that we tested were about right where the measured ones are large, but 1 to 2 μB too high where those are about 2 μB or less. Plain r²SCAN also gives moments, small or large, to many metals that have no magnetic order."], "caution": "Some of these results are doubtful; see the notes after them.", "values": {"magnetic_order": "antiferromagnetic", "kind_of_order_is_decided_in_this_method": true, "net_moment_μB_per_formula_unit": 0.0, "site_moments_μB": {"Fe": [3.68, -3.68], "Pt4": [0.05, -0.05, 0.0]}, "with_spin_orbit": {"sizes_of_spin_moments_μB": {"Fe": 3.66}}, "without_it_on_the_same_k_points": {"sizes_of_spin_moments_μB": {"Fe": 3.68}}, "list_of_orders": [{"order": "the ground state's order (spins opposed in half of the Fe–Fe pairs at 3.99 Å and all at 11.90 Å)", "energy_meV_per_magnetic_atom": -27}, {"order": "spins opposed in half of the Fe–Fe pairs at 3.99 Å and none at 11.90 Å", "energy_meV_per_magnetic_atom": -25}, {"order": "parallel spins", "energy_meV_per_magnetic_atom": 0}, {"order": "spins opposed in none of the Fe–Fe pairs at 3.99 Å and all at 11.90 Å", "energy_meV_per_magnetic_atom": 5.7}, {"order": "spins opposed in all of the Fe–Fe pairs at 3.99 Å and all at 11.90 Å", "energy_meV_per_magnetic_atom": 28}]}, "structure": {"cell": {"a": 3.984, "c": 11.905}, "sites": [["Zr", "2g", 0, 0, 0.3275], ["Fe", "1a", 0, 0, 0], ["Pt", "1c", 0.5, 0.5, 0], ["Pt", "2e", 0, 0.5, 0.5], ["Pt", "2h", 0.5, 0.5, 0.3307], ["Pt", "4i", 0, 0.5, 0.1607]], "relaxed_in": "r²SCAN", "starting_structure": "a calculated one from the Alexandria database"}, "ground_state": {"method": "r²SCAN", "program": "dft", "energy_above_hull_meV_per_atom": 3}, "notes_on_the_results": {"notes": ["By their coarse meshes of k-points, the list's energies can be several meV off.", "Spins are opposed in half of the Fe–Fe pairs at 3.98 Å and in all at 5.63 Å. The spins form alternating (101) layers, 3.8 Å apart.", "This is the lowest state found from eight collinear starts. The list's distances and energies, per Fe, are from rougher runs with fewer k-points, on the structure relaxed from parallel spins. With the two compared states relaxed and with the full k-points, this state lies 32 meV per Fe below parallel spins. The list leaves out further states, from +28 up."]}}